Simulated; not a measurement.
{"material": "amorphous Co₅₀Fe₂₁Si₁₇Nb₁₂", "nominal_atomic_percent": {"Co": 50.0, "Fe": 21.0, "Nb": 12.0, "Si": 17.0}, "how_its_cells_were_made": "The learned potential PET-OMat-S 1.0 cooled 4 melts of about 100 atoms (starting temperature 1700 to 2100 K) at 19 to 23 K/ps, with its pressure corrected to DFT's, to 45% of their starting temperature, and then to 300 K in a few ps. VASP, in r²SCAN at one k-point, with collinear spin from a ferromagnetic start, then relaxed each glass's atoms and volume at 0 K. So fast a quench leaves more disorder than a real glass has, and the composition may really crystallise or unmix.", "cell": "Number 3 of 4. One cell's values scatter about the glass's.", "atoms_in_the_cell": {"Co": 50, "Fe": 21, "Nb": 12, "Si": 17}, "structure": {"method": "A learned potential's quench, relaxed in r²SCAN by VASP.", "cubic_cell_side_angstrom": 10.629, "positions_angstrom": {"Co": [[2.32, 9.32, 10.13], [10.09, 9.72, 5.94], [4.02, 7.58, 0.87], [8.84, 3.79, 9.36], [4.7, 5.36, 4.75], [8.59, 7.9, 4.66], [2.03, 7.12, 2.09], [4.48, 1.28, 9.82], [6.52, 7.49, 3.24], [8.3, 8.13, 8.85], [6.71, 10.53, 10.01], [9.79, 0.12, 1.92], [3.13, 5.37, 0.21], [0.66, 5.6, 6.5], [1.85, 3.42, 7.39], [8.66, 8.42, 2.35], [10.61, 8.6, 9.4], [3.32, 0.42, 3.44], [4.69, 10.29, 1.04], [2.67, 2.97, 0.55], [1.91, 0.67, 1.15], [10.29, 1.95, 8.73], [10.18, 6.11, 8.88], [3.72, 7.06, 9.01], [1.76, 1.97, 5.07], [3.26, 10.05, 7.94], [7.86, 5.95, 1.76], [9.3, 7.28, 0.28], [2.11, 6.12, 4.26], [0.91, 4.01, 9.82], [6.25, 1.63, 1.14], [10.12, 6.25, 4.7], [4.56, 3.67, 6.56], [0.24, 8.51, 3.68], [6.78, 4.46, 5.74], [7.53, 3.84, 0.72], [0.73, 10.31, 8.06], [3.04, 5.82, 6.75], [5.44, 5.74, 10.09], [0.09, 0.15, 10.31], [9.33, 4.11, 5.51], [6.53, 4.29, 8.38], [2.7, 8.72, 4.09], [9.22, 4.2, 2.81], [4.7, 9.04, 9.66], [4.08, 2.59, 4.26], [10.08, 7.82, 7.13], [6.49, 9.37, 4.85], [8.05, 2.42, 4.61], [1.91, 2.45, 2.82]], "Fe": [[5.97, 0.94, 3.49], [1.75, 7.93, 7.99], [4.61, 0.05, 5.48], [8.91, 10.52, 8.3], [8.21, 1.95, 2.28], [0.94, 0.14, 3.47], [7.46, 0.67, 6.27], [5.48, 5.88, 1.77], [6.4, 7.13, 5.68], [8.57, 1.3, 10.52], [10.24, 6.53, 2.4], [1.17, 4.79, 1.7], [3.39, 1.66, 6.82], [1.17, 6.74, 10.58], [6.21, 7.37, 8.35], [0.68, 4.23, 4.0], [7.19, 10.19, 1.91], [5.08, 3.65, 0.55], [0.4, 8.83, 1.27], [4.98, 9.27, 3.12], [5.66, 1.74, 7.76]], "Nb": [[4.0, 7.95, 6.12], [6.31, 3.73, 3.11], [6.6, 8.02, 0.47], [1.99, 1.48, 9.23], [10.6, 2.51, 0.98], [10.26, 1.62, 6.26], [1.91, 10.22, 5.87], [5.87, 9.85, 7.69], [8.71, 10.51, 4.13], [8.4, 5.9, 7.01], [3.42, 4.51, 2.62], [3.84, 3.84, 8.93]], "Si": [[4.13, 1.91, 1.93], [8.77, 9.52, 0.11], [6.7, 2.42, 9.66], [1.84, 5.59, 8.56], [7.99, 2.94, 7.14], [1.27, 7.67, 5.67], [10.21, 2.14, 3.66], [2.74, 9.33, 1.92], [9.78, 5.03, 0.46], [4.12, 7.07, 3.42], [7.89, 5.68, 4.17], [7.79, 5.91, 9.71], [10.3, 4.01, 7.68], [5.24, 5.69, 7.16], [5.94, 2.29, 5.48], [7.98, 8.77, 6.65], [2.67, 4.11, 5.31]]}}, "density": {"method": "The volume that VASP's r²SCAN gave after the learned potential's quench.", "known_error": "Against 31 measured amorphous metals it was 3% high on average, and its root-mean-square error in a change was 9%.", "g_per_cm3": 7.9}}